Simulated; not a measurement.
{"formula": "Pd3Se", "space_group": "Cmcm", "property": "Bader charges", "method": {"name": "r²SCAN, with Bader's analysis of the density", "program": "our DFT code", "known_error": "In our tests on over 100 crystals, our DFT code's and VASP's mean charges of an element differed by 0.01 e in the median, and by about 0.3 e at most, in perchlorates, where our DFT code's match a calculation with all the electrons."}, "notes": ["A Bader charge is not an oxidation state: in a salt it's usually smaller, and in an alloy it also counts how the atoms share the space.", "Our own script averages the atoms' charges, and gives any maximum of the density on a bond between two like atoms of a non-metal or metalloid to those atoms.", "Electrons between the atoms, as in an electride, count as an atom's unless the density has a maximum there."], "values": {"mean_charges_e": {"Pd": 0.04, "Se": -0.13}, "mean_basin_volumes_Å3": {"Pd": 16.6, "Se": 16.7}}, "structure": {"cell": {"a": 7.689, "b": 5.586, "c": 6.205}, "sites": [["Pd", "4a", 0, 0, 0], ["Pd", "8g", 0.1978, 0.3225, 0.25], ["Se", "4c", 0, 0.6691, 0.25]], "relaxed_in": "r²SCAN", "starting_structure": "a calculated one from the Alexandria database"}, "ground_state": {"method": "r²SCAN", "program": "our DFT code", "energy_above_hull_meV_per_atom": 20, "magnetic_order": "none"}, "run_times": {"this_property": ["Our DFT code, r²SCAN single point with Bader charges (8 atoms, 648 k-points): 31 s on 4 vCPUs (AMD EPYC)."]}}